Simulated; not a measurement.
{"formula": "TiP2O7", "space_group": "C2/c", "property": "refractive index and optical absorption", "method": {"name": "r²SCAN by independent particles, moved to HSE06's gap, without excitons, local fields, phonons or spin–orbit coupling", "program": "dft", "known_error": "In our tests on 54 crystals with direct gaps over 1.2 eV, it missed the refractive index measured below the gap by 3% on average, while Abbe numbers were about a quarter too high, and absorption near the edge was often only half the measured."}, "notes": ["The onsets share the error of HSE06's gap. In our tests on 35 oxides of early transition metals to which it gave over 4 eV, HSE06's gap was always wider than the measured one, mostly an edge of absorption, by 1.0 eV on average.", "The remaining notes are on the crystal's structure and ground state.", "In a wide-gap oxide of Ti, V, Nb, Ta, Mo or W, the gap in r²SCAN is typically 0 to 15% below the measured edge of absorption, by our tests."], "values": {"refractive_index_at_long_wavelengths": 1.86, "electronic_permittivity": 3.46, "refractive_index_at_589_nm": 1.91, "refractive_index_at_589_nm_by_polarisation": {"at 12° from a": 1.87, "along b": 1.9, "at 25° from c": 1.94}, "birefringence_at_long_wavelengths": 0.065, "birefringence_at_589_nm": 0.076, "abbe_number": 25, "onset_of_direct_absorption_at_1_per_μm_eV": 4.72, "onset_above_band_gap_eV": 0.13, "onset_of_direct_absorption_at_10_per_μm_eV": 4.83, "direct_absorption_at_589_nm_per_μm": 0, "efficiency_of_an_ideal_solar_cell_0.5_μm_thick_by_direct_absorption_percent": 0.0}, "structure": {"cell": {"a": 6.644, "b": 7.738, "c": 9.056, "beta": 103.17}, "sites": [["Ti", "4a", 0, 0, 0], ["P", "8f", 0.1886, 0.3653, 0.2001], ["O", "4e", 0, 0.4592, 0.25], ["O", "8f", 0.1099, 0.1941, 0.1284], ["O", "8f", 0.1471, 0.1575, 0.6536], ["O", "8f", 0.2416, 0.0146, 0.9105]], "relaxed_in": "r²SCAN", "starting_structure": "a guess, made by putting other elements into another crystal's structure, and relaxing or resizing it with learned potentials"}, "ground_state": {"method": "r²SCAN", "program": "dft", "energy_above_hull_meV_per_atom": 17, "magnetic_order": "none"}, "notes_on_the_results": {"notes": ["Every transition is moved up by 1.30 eV, which makes the least direct gap 4.63 eV, as in HSE06. The band gap in HSE06 is 4.59 eV, and without phonons nothing is absorbed between the two.", "The transition across r²SCAN's least direct gap, at Γ, is forbidden or nearly so: its Kane energy 2|p|²/m is under 0.01 eV. The first transition at that point whose mean Kane energy is 1 eV or more lies 0.40 eV higher.", "The polarisations' onsets lie close together: their spread, from where one reaches 1 per μm to where all do, is 0.03 eV.", "Up to 12 eV, the mean ε₂, smoothed by 0.1 eV, has peaks of 5.2 at 5.4 eV, 1.8 at 8.5 eV and 1.4 at 9.9 eV.", "The remaining notes are on the crystal's structure and ground state.", "The crystal lies 17 meV per atom above another structure of this formula, one built by analogy with a form of TiAs₂O₇, in space group P2_1/c."]}, "run_times": {"this_property": ["HSE06 single point with band energies (20 atoms, 30 k-points, bands at 7 k-points): 17 s on 16 vCPUs (AMD EPYC).", "r²SCAN single point with independent-particle optics (20 atoms, 72 k-points, 36-point k-mesh for the optics, 127 bands, k·p interpolation between the k-points): 65 s on 4 vCPUs (Intel Xeon).", "r²SCAN single point with independent-particle optics (20 atoms, 72 k-points, 1 k-point for the optics, 40 empty bands): 28 s on 4 vCPUs (Intel Xeon).", "Together these used 11 vCPU-minutes."]}}